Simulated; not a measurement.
{"formula": "CuInS2", "space_group": "I-42d", "property": "point defect", "of": {"defect": "In on S's site"}, "method": {"name": "HSE06 supercell at one k-point, with the atoms held where r²SCAN left them after a search in PBEsol, and corrected for its size", "program": "VASP 6.6.1, with our DFT code for the band gap and the permittivities, our DFT code for the step to the valence-band top, and pydefect 0.10.1 for the correction", "known_error": "This sort of defect wasn't checked systematically, but donors' levels deeper than 0.1 eV were 0.3 eV from measured ones on average, and anion vacancies' 0.5 eV. Any check of this hybrid's levels against measurement, here or in the notes, used r²SCAN's step from the supercell's highest filled level to the valence-band top. None was repeated with the hybrid's own step, which is used here. That step is calculated in our DFT code, and is taken to be the same in VASP."}, "notes": ["Charges from +3 to −3 were calculated, in a supercell of 48 atoms whose images lie 10.4 Å apart. There, at one mean-value k-point, away from Γ, VASP relaxed 19 defect structures with PBEsol, and then, with r²SCAN, the best at each charge that the defect held. A relaxation stops, often at its first step in the second functional, once it is predicted to gain under 4 meV more in the first or 8 meV in the second, and that gain is counted. One that runs out of steps may have up to 50 meV left. The size correction (after Kumagai and Oba) uses a static permittivity of 11.0 to 11.5 by axis, from our DFT code's perturbation theory with r²SCAN. That functional gives this crystal a direct gap of only 0.36 eV, so the permittivity is a rough one, from a coarse k-mesh that avoids the points of high symmetry.", "Only the nearest neighbours are listed, so longer bonds may be left out.", "The remaining notes are on the crystal's structure and ground state.", "r²SCAN puts Cu's and Ag's filled d levels too high, so such a compound's gap is typically 0.6 to 1.1 eV too narrow, and can close."], "values": {"host_band_gap_eV": 1.19, "stable_charges": [1, 0], "transition_levels": [{"charges": "+1/0", "above_valence_band_eV": 0.92, "below_conduction_band_eV": 0.28}]}, "structure": {"cell": {"a": 5.522, "c": 11.131}, "sites": [["Cu", "4a", 0, 0, 0], ["In", "4b", 0, 0, 0.5], ["S", "8d", 0.2217, 0.25, 0.125]], "relaxed_in": "r²SCAN", "starting_structure": "a measured one from the Crystallography Open Database"}, "ground_state": {"method": "r²SCAN", "program": "our DFT code", "energy_above_hull_meV_per_atom": 0, "magnetic_order": "none"}, "notes_on_the_results": {"notes": ["VASP then ran HSE06 on four of the defect's structures and on the perfect cell, with the atoms held. Those are the states that were stable in r²SCAN or might become so, and the hybrid hasn't tested any other charge. The valence-band top is the perfect cell's highest level, moved by HSE06's own step from its k-point to the true top, and the gap of 1.2 eV is HSE06's by our DFT code. The step from the perfect cell's highest filled level to the valence-band top is 0.31 eV, by two HSE06 runs in our DFT code on r²SCAN's structures: the perfect supercell at its one k-point, and the crystal's own cell on a k-mesh. Having only one k-point shifts that level, usually downwards through the exact exchange, and counting the step from it cancels that error.", "As the Fermi level rises through the gap, the defect's charge goes from +1 to 0. (+1/0) lies 0.92 eV above the valence-band top and 0.28 eV below the conduction-band bottom. No negative state was found to be stable in the gap (though the crossing (0/−1) lies only 0.14 eV inside the conduction band).", "Counting from the valence-band top, the study from r²SCAN's energies, in the same gap, has (+1/0) at 1.05 eV.", "At a charge of 0, with one unpaired electron, it has 2 Cu at 2.63 to 2.67 Å and 2 In at 2.79 Å, where S had 2 Cu at 2.31 Å and 2 In at 2.49 Å, and lies 0.5 Å off the site. At a charge of +1, it has 2 Cu at 2.68 Å and 2 In at 2.80 Å, where S had 2 Cu at 2.31 Å and 2 In at 2.49 Å, and lies 0.4 Å off the site."]}, "run_times": {"this_property": ["Our DFT code, r²SCAN single point (8 atoms, 75 k-points): 6 s on 4 vCPUs (AMD EPYC).", "Our DFT code, HSE06 single point (8 atoms, 5×5×5 k-mesh): 32 s on 16 vCPUs (AMD EPYC).", "Our DFT code, r²SCAN single point with band energies (8 atoms, 147 k-points, bands at 4 k-points): 9 s on 4 vCPUs (AMD EPYC).", "Our DFT code, r²SCAN DFPT permittivity and Born charges with their ground state (8 atoms, 75 k-points): 8.7 min on 4 vCPUs (AMD EPYC).", "Our DFT code, r²SCAN DFPT Γ-point phonons with their ground state (8 atoms, 75 k-points): 4.8 min on 16 vCPUs (AMD EPYC).", "pydefect, finite-size charge corrections, 25 runs: 2 to 3 s each on 4 vCPUs, summing to 51 s.", "Our DFT code, HSE06 single point of the perfect supercell for the step to the valence-band top (48 atoms, 1 k-point): 29 s on 16 vCPUs (Intel Xeon).", "Our DFT code, HSE06 single point with band edges for the step to the valence-band top (8 atoms, 125 k-points): 26 s on 16 vCPUs (Intel Xeon).", "Its runs, timed or not, include those on the perfect crystal, and the semilocal search for the defect's structures."]}}